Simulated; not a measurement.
{"formula": "Ni5Cu6", "space_group": "C2/m", "property": "magnetic ground state among collinear orders", "method": {"name": "r²SCAN", "program": "dft", "known_error": "On metals of V to Ni other than oxides and halides in our tests, it told rightly whether a magnet has a net moment or is an antiferromagnet in 82 of 96, made strong magnets' net moments 14% too large on average, and gave moments to 13 of 22 that have no magnetic order. Its competing phases and elements may have used any of our builds. Put on one zero, their energies agreed within 0.13 meV per atom in nine of ten, but about one magnetic run in fifty ended in another state."}, "notes": ["The moments are spins alone, and a site's is that within a sphere whose radius is about 0.4 of its atom's shortest bond.", "A label such as Ni1 counts that element's sites, in the structure's order.", "Moments that are too large can reverse the polarisation's sign, as they do in iron.", "In our tests r²SCAN made most magnetic metals' net moments too large, a few by over half. A weak moment can be several times too large, and even a large one may not be real."], "caution": "Some of these results are doubtful; see the notes after them.", "structure": {"cell": {"a": 12.727, "b": 3.521, "c": 5.571, "beta": 105.36}, "sites": [["Ni", "2a", 0, 0, 0], ["Ni", "4i", 0.2716, 0, 0.3701], ["Ni", "4i", 0.3631, 0, 0.8143], ["Cu", "4i", 0.0909, 0, 0.4527], ["Cu", "4i", 0.1824, 0, 0.9109], ["Cu", "4i", 0.4536, 0, 0.2689]], "relaxed_in": "r²SCAN", "starting_structure": "a calculated one from the Alexandria database"}, "values": {"magnetic_order": "ferromagnetic", "kind_of_order_is_decided_in_this_method": false, "net_moment_μB_per_formula_unit": 1.87, "magnetisation_T": 0.18, "site_moments_μB": {"Ni1": 0.33, "Ni2": 0.48, "Ni3": 0.39}, "spin_polarisation_at_fermi_level_percent": -58, "list_of_orders": [{"order": "parallel spins", "energy_meV_per_magnetic_atom": 0}, {"order": "spins opposed in none of the Ni2–Ni2 pairs at 2.43 Å, none of the Ni2–Ni3 pairs at 2.44 Å, all at 3.58 Å, none of the Ni3–Ni3 pairs at 4.28 Å and all at 4.34 Å", "energy_meV_per_magnetic_atom": 1.2}, {"order": "spins opposed in all of the Ni3–Ni3 pairs at 4.28 Å and none at 4.34 Å (0.3 μB on only 3/5 of the Ni)", "energy_meV_per_magnetic_atom": 5.9}]}, "ground_state": {"method": "r²SCAN", "program": "dft", "energy_above_hull_meV_per_atom": 50}, "notes_on_the_results": {"notes": ["By their coarse meshes of k-points, the list's energies can be several meV off.", "The polarisation is averaged over about 0.1 eV, and is negative since it favours the minority spin.", "The magnetic order is undecided, since the lowest states are too close to rank with confidence. One of them has opposed spins and no net moment, and the values are for another. DFT often gives a metal weak moments that the real one lacks, so this one's may not be real.", "This is the lowest state found from 31 collinear starts. The list's distances and energies, per Ni, are from rougher runs with fewer k-points, on the structure relaxed from parallel spins. With the two compared states relaxed and with the full k-points, the best other state lies 0.7 meV per Ni higher. The list leaves out further states, from +7.6 up."]}}